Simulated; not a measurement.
{"formula": "CsKPb2Cl6", "space_group": "R3", "property": "relaxed structure and formation energy", "method": {"name": "r²SCAN+rVV10", "program": "dft"}, "notes": ["A learned potential took the relaxation's first steps, and DFT finished it. No distortion of lower symmetry was looked for, except any that an order of spins or orbitals brings, so the crystal may be unstable against one.", "The values with spin–orbit coupling rest on a further run, with no atom moved. All the others leave it out. In our tests on four compounds of Pb, formation energies lay 0.12 eV per atom below measured enthalpies on average without the coupling, and 0.03 below with it.", "The hull is built from a list of measured and predicted phases of these elements, in the same method. Most of those were relaxed by a learned potential and then loosely by DFT, which in a few left the potential's cell as it was.", "Without spin–orbit coupling, which lowers free atoms of Tl, Pb, Bi and Po, the cohesive energy is too high.", "A label such as Pb1 counts that element's sites, in the structure's order.", "The formation energy is relative to bcc Cs, bcc K, fcc Pb and Cl₂ molecules.", "Our list of phases has no other structure of this formula, so none was compared.", "Without spin–orbit coupling, the gap in r²SCAN+rVV10 of a halide of Tl or Pb is typically about 10% too narrow.", "With spin–orbit coupling a gap in r²SCAN+rVV10 is usually too narrow, so it needn't be nearer the real one than the gap without."], "values": {"formation_energy_eV_per_atom": -1.784, "energy_above_hull_meV_per_atom": 42, "cohesive_energy_eV_per_atom": 3.36, "band_gap_eV": 3.15, "gap_is_direct": false, "least_direct_gap_eV": 3.18, "density_g_per_cm3": 3.94, "volume_Å3_per_atom": 33.7, "magnetic_order": "none", "formation_energy_with_spin_orbit_eV_per_atom": -1.722, "band_gap_with_spin_orbit_eV": 2.0, "least_direct_gap_with_spin_orbit_eV": 2.01, "dimensions_of_bonding": 3, "is_polar": true, "nearest_neighbours_Å": {"Pb–Cl": 2.84, "K–Cl": 3.16, "Cs–Cl": 3.4}, "neighbours": {"Cs": "9 Cl (3 at 3.40, 3 at 3.71 and 3 at 4.23 Å) [3 more Cl at 4.49 Å]", "K": "6 Cl (3 at 3.16 and 3 at 3.25 Å)", "Pb1": "6 Cl (3 at 2.84 and 3 at 2.88 Å) [PbCl₆ octahedron, angles 84 to 99°]", "Pb2": "6 Cl (3 at 2.85 and 3 at 2.87 Å) [PbCl₆ octahedron, angles 82 to 97°]", "Cl1": "2 Pb at 2.85 and 2.88 Å, 1 K at 3.16 Å and 2 Cs at 3.71 and 4.23 Å", "Cl2": "2 Pb at 2.84 and 2.87 Å (156° apart), 1 K at 3.25 Å and 1 Cs at 3.40 Å"}, "lowest_mixture_of_other_formulas": [{"formula": "CsPb2Cl5", "space_group": "I4/mcm", "share_of_atoms": 0.648, "formation_energy_eV_per_atom": -1.71, "structure_is_from": "the Materials Project"}, {"formula": "K3PbCl5", "space_group": "Pnma", "share_of_atoms": 0.3, "formation_energy_eV_per_atom": -2.026, "structure_is_by_analogy": true}, {"formula": "Cs4PbCl6", "space_group": "R-3c", "share_of_atoms": 0.052, "formation_energy_eV_per_atom": -2.113, "structure_is_from": "the Materials Project"}], "energy_above_that_mixture_meV_per_atom": 42}, "structure": {"cell": {"a": 7.867, "c": 18.864}, "sites": [["Cs", "3a", 0, 0, 0], ["K", "3a", 0, 0, 0.4754], ["Pb", "3a", 0, 0, 0.2534], ["Pb", "3a", 0, 0, 0.7588], ["Cl", "9b", 0.0161, 0.399, 0.5133], ["Cl", "9b", 0.0208, 0.5795, 0.0151]], "relaxed_in": "r²SCAN+rVV10", "before_relaxation": {"source": "a calculated one from the Alexandria database", "space_group": "R3", "cell": {"a": 7.924, "c": 19.706}, "sites": [["Cs", "3a", 0, 0, 0], ["K", "3a", 0, 0, 0.4779], ["Pb", "3a", 0, 0, 0.2615], ["Pb", "3a", 0, 0, 0.7664], ["Cl", "9b", 0.0104, 0.4001, 0.5192], ["Cl", "9b", 0.0168, 0.5755, 0.022]]}}, "notes_on_the_results": {"notes": ["Through its 6 Cl, each Pb shares corners with 6 Pb (Pb–Cl–Pb 144 to 156°). That count leaves out Cs and K.", "No moments survive from a start with parallel spins.", "The band gap is indirect, from Γ to a point near k = (0.1, −0.05, 0.06). At their nearest, the two edges' k-points lie 0.08 Å⁻¹ apart. The least direct gap lies at a point near k = (0.04, 0, 0.02). Here k is in the reciprocal axes of the conventional cell."], "on_the_method": {"known_error": "On compounds with a large volume per atom in our tests, it missed measured formation enthalpies by 0.06 eV per atom and volumes by 1.7% on average. Its competing phases and elements may have used any of our builds. Put on one zero, their energies agreed within 0.13 meV per atom in nine of ten, but about one magnetic run in fifty ended in another state."}}, "run_times": {"relaxation_and_ground_state": ["The learned potential PET-MAD, first guess at the structure, which DFT may not use (10 atoms): 9 s on 4 vCPUs (AMD EPYC).", "r²SCAN+rVV10 single point, 3 runs (10 atoms): from 7 s (3×3×3 k-mesh) to 18 s (5×5×5 k-mesh) on 4 vCPUs (Intel Xeon), summing to 41 s.", "r²SCAN+rVV10 relaxation (10 atoms, 3×3×3 k-mesh, 6 steps): 17 s on 4 vCPUs (Intel Xeon).", "r²SCAN+rVV10 single point with band energies (10 atoms, 3×3×3 k-mesh, bands at 46 k-points): 7 s on 16 vCPUs (Intel Xeon).", "r²SCAN+rVV10 single point with band energies, 4 runs (10 atoms, 3×3×3 k-mesh): from 7 s (bands at 3 k-points) to 26 s (bands at 30 k-points) on 4 vCPUs (Intel Xeon), summing to 57 s.", "r²SCAN+rVV10+SOC single point with band energies, 2 runs (10 atoms, 3×3×3 k-mesh): 10 s (with a search for the band edges over many further k-points) and 17 s (bands at 10 k-points) on 16 vCPUs (Intel Xeon).", "Together these used 17 vCPU-minutes."]}}